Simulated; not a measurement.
{"formula": "Hg2W2O7", "space_group": "P2/c", "property": "orbital make-up of the electronic states", "method": {"name": "r²SCAN, with Löwdin's projections of the states", "program": "our DFT code", "known_error": "In our tests on 61 crystals, our DFT code and VASP agreed within 0.05 eV on a centre and 1 point on a share nine times in ten, but another choice of orbitals often changes a share by 10 to 60% of itself, and typically moves a centre by 0.1 eV, or by 0.3 for an early metal's d and 0.7 for a metal's p."}, "notes": ["Our DFT code projects the states on free atoms' orbitals, made orthogonal by Löwdin's method, and our own script averages over energy, so counts and shares are approximate.", "A shell's centre is the mean energy of the middle 80% of its filled states, over all its element's atoms, and its marks are the means around their 10% and 90% points. Its count includes its share of the bonds, so a formally empty shell has one too.", "What a shell has below the lowest energy that is counted, as in the 2s bands of N, O and F, is left out, so its count can be short.", "Energies are from the valence-band top, and states are counted down to −12 eV, or −17 for Hg 5d. A shell may have gaps between its marks, so its centre is a mean and needn't be a level. Weight in a distant band can pull a mark far out, and the centre too.", "The shares of the highest filled and the lowest empty state are means over any states that are degenerate with them. Those within 0.3 eV can differ, since a flatter band nearby can outweigh that state.", "These states are calculated without spin–orbit coupling, which would split Hg 5d and W 5d.", "The remaining notes are on the crystal's structure and ground state.", "The gap in r²SCAN is typically 20 to 30% too narrow, by our tests."], "caution": "Some of these results are doubtful; see the notes after them.", "structure": {"cell": {"a": 6.129, "b": 3.86, "c": 14.559, "beta": 104.57}, "sites": [["Hg", "4g", 0.1474, 0.1637, 0.062], ["W", "4g", 0.3098, 0.4952, 0.8144], ["O", "2e", 0, 0.4529, 0.25], ["O", "4g", 0.294, 0.4667, 0.4307], ["O", "4g", 0.3087, 0.0325, 0.8006], ["O", "4g", 0.3687, 0.4595, 0.1686]], "relaxed_in": "r²SCAN", "starting_structure": "a calculated one from the Materials Project"}, "values": {"filled_shells": {"Hg 5d": {"electrons_per_atom": 9.9, "centre_eV": -5.17, "lower_mark_eV": -6.5, "upper_mark_eV": -3.7}, "W 5d": {"electrons_per_atom": 3.1, "centre_eV": -4.5, "lower_mark_eV": -6.4, "upper_mark_eV": -2.6}, "O 2p": {"electrons_per_atom": 4.8, "centre_eV": -2.9, "lower_mark_eV": -5.8, "upper_mark_eV": -1.0}}, "shares_within_0.3_eV_of_the_valence_band_top_percent": {"O 2p": 56, "W 5d": 1, "Hg 5d": 1, "the rest": 42}, "shares_within_0.3_eV_of_the_conduction_band_bottom_percent": {"W 5d": 64, "O 2p": 25, "Hg 5d": 1, "the rest": 10}, "shares_of_the_highest_filled_state_percent": {"O 2p": 56, "W 5d": 1, "Hg 5d": 1, "the rest": 43}, "shares_of_the_lowest_empty_state_percent": {"W 5d": 65, "O 2p": 26, "the rest": 8}}, "ground_state": {"method": "r²SCAN", "program": "our DFT code", "energy_above_hull_meV_per_atom": 0, "magnetic_order": "none"}, "notes_on_the_results": {"notes": ["The rest of the states lies in shells that aren't named, such as most elements' outer s, or in no orbital, as between the atoms. At the valence-band top it is so large that the named shells are a poor description. Most metals' empty p shells aren't projected on, so their neighbours' counts and shares take in part of that weight."]}, "run_times": {"this_property": ["Our DFT code, r²SCAN single point with density of states (22 atoms, 84 k-points, 504-point k-mesh for the density of states): 52 s on 16 vCPUs (Intel Xeon)."]}}